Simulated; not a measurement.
{"title": "On bare bixbyite In₂O₃(111), one In atom takes 3 HCOO", "sort": "removal by an acid", "process": "A model of a step in thermal atomic layer etching. Materials and reagents are varied systematically, so this pair needn't be a known or workable etch.", "surface": "bare bixbyite In₂O₃(111). The reacting atom is one of the top In atoms, chosen for its low coordination. It starts with 5 O as neighbours.", "notation": "Each energy is that of its equation's right side less the left, so it's negative where energy is released. What isn't in square brackets is a gas.", "series": [{"series": "On oxides, a metal atom takes 3 HCOO", "what_changes": "the surface", "here": "bare bixbyite In₂O₃(111)"}, {"series": "On the (111) face of a bixbyite oxide, a metal atom takes 3 HCOO", "what_changes": "the compound", "here": "In₂O₃"}, {"series": "On bare bixbyite In₂O₃(111), one In atom takes 3 of an anionic ligand", "what_changes": "the ligand", "here": "HCOO"}, {"series": "On bare bixbyite In₂O₃(111), one In atom takes one HCOO after another", "what_changes": "their number", "here": 3}, {"series": "On oxides, a metal atom takes as many HCOO as its valence", "what_changes": "the surface", "here": "bare bixbyite In₂O₃(111)"}], "method": {"slab": "The slab was cut from the bulk crystal, with 3 trilayers, of which the lowest is held. Its back is bare and relaxed. For this record DFT relaxed all but the 40 held atoms of the slab's 120 (In₄₈O₇₂), in a periodic cell of 14.32 by 14.32 Å at 120° (1.78 nm²) that is 27.5 Å high.", "dft": "Plane-wave PAW DFT in our DFT code, with a cutoff of 570 eV (around which the plane waves fade out), the Γ point alone, Gaussian smearing of 0.02 eV and a dipole correction. Each gas is one molecule in a box, at the same cutoff. Structures were converged on r²SCAN+rVV10's own forces, to 0.03 eV/Å unless a doubt says otherwise, by our optimiser, in which a learned potential only chooses the next point. Each energy is then a single point with a search for lower electronic states, magnetic ones included. The values in HSE06-D3(BJ), rev-vdW-DF2, RPBE and ωB97M-V are such single points on r²SCAN+rVV10's structures, and not those methods' own minima or saddles. RPBE has no dispersion term, so can put a state that dispersion binds, as it does a large adsorbed molecule, far too high.", "search": "Each changed surface was searched with the potential PET-MAD-S 1.6, learned from r²SCAN without spin, with D3(BJ) added, in 432 to 480 relaxations from random starts, short hot dynamics, ligands placed anew, hops of anions and hops of protons. Only forms in which every ligand is whole and bonded to the reacting atom, and no other metal atom has moved by over 1.6 Å, were counted. Those counts include a deeper search, from new starts and with more moves of anions, for the surface with 2 HCOO on its In atom and 2 H on its O atoms, the surface with 3 HCOO on its In atom and 3 H on its O atoms and the surface without its In atom and with 3 H in its place. For the surface with 3 HCOO on its In atom and 3 H on its O atoms, DFT also relaxed a form that was found from another start. The vacancy was also searched without the limit on moves, which gained 0.1 eV at most. More starts were then made from these states' forms and their relatives' (with other ligands, or more or fewer, on this slab or a like one), and most were first relaxed and ranked with a second learned potential. Such a start led DFT to the given form of [the surface with 2 HCOO on its In atom and 2 H on its O atoms] and [the surface with 3 HCOO on its In atom and 3 H on its O atoms]. This record's counts and times leave out that ranking, and the starts that weren't kept. Molecules' shapes and spins were searched with the learned potential OrbMol-v2. DFT relaxed the lowest one or few of each, and its own lowest is given. A lower form may exist.", "crystal": "The bulk crystal is In₂O₃ in the space group Ia-3, relaxed in r²SCAN+rVV10, with a 3×3×3 mesh of k-points."}, "known_errors": ["This sort missed our check against whether acetylacetone etches oxide powders continuously, a little or not at all, which tests only an order. Over 9 cases, the energy of an atom's whole removal from one flat face in r²SCAN+rVV10 put 7 of 20 like pairs (35%) in the measured order, where the mark was 75% and chance gives 50%. So these energies alone don't tell which oxides an acid etches. No other acid was tested. Split afterwards, 4 of 6 pairs of one valence were right, but only 3 of the other 14. The likely reason is that these energies lack the entropy of the gas that is used up, and so favour a metal that takes more ligands.", "A search with twice the effort and another seed led DFT to a form of one of the changed surfaces over 0.1 eV lower in 11 of 46 repeated cases (by up to 1.33 eV). Those repeats were made without any deeper search. On halides, slabs with 1.5 to 2.1 times the atoms changed 12 cases' energies by 0.076 eV on average (2.1% of their mean size), and by at most 0.22. VASP, on the same structures and where it found the same total moments, changed 26 cases' energies by 0.035 eV on average (1.3% of their mean size), and by at most 0.18. A finer k-mesh changed 24 cases' energies by 0.007 eV on average (0.2% of their mean size), and by at most 0.08.", "With two or more ligands on the atom, one search alone can miss a far lower form. ", "Molecules and crystals passed our check of the changes between like cases, against measured or tabulated enthalpies, which include the vibrations that these energies lack. r²SCAN+rVV10's mean errors, with their shares of the enthalpies' mean size, were 0.17 eV (5%) for 19 sublimations of halides, 0.10 eV (9%) for 13 gaseous dimers and adducts, 0.31 eV (33%) for 9 gas reactions that each exchange two to four F for Cl (half of it from InF₃ alone) and 0.33 eV (35%) for 4 reactions that form gaseous acetylacetonates. In the first two groups its values mostly lie above the enthalpies. On r²SCAN+rVV10's structures the four shares were 4, 8, 50 and 52% in HSE06-D3(BJ); 11, 10, 39 and 46% in rev-vdW-DF2; 43, 42, 41 and 53% in RPBE; 4, 5, 35 and 24% in ωB97M-V.", "Energies are electronic ones, extrapolated to no smearing, with no zero-point, thermal or entropy terms and no spin–orbit coupling. They hold for this slab and coverage, and the slab's size wasn't varied for this case.", "These are differences between minima. No barrier was calculated, nor any decomposition of the ligands, and each gas is the one written molecule, though some would condense or form larger ones."], "values": [{"quantity": "energy to take up the last ligand from its acid", "definition": "[the surface with 2 HCOO on its In atom and 2 H on its O atoms] + HCOOH → [the surface with 3 HCOO on its In atom and 3 H on its O atoms]", "eV": {"r²SCAN+rVV10": -1.34, "HSE06-D3(BJ)": -1.09, "rev-vdW-DF2": -0.93, "RPBE": 0.03, "ωB97M-V": -1.37}, "agreement": "The 4 methods with dispersion agree on the sign, and span 0.44 eV, or 33% of r²SCAN+rVV10's value."}, {"quantity": "energy for the atom to leave with its ligands", "definition": "[the surface with 3 HCOO on its In atom and 3 H on its O atoms] → [the surface without its In atom and with 3 H in its place] + In(HCOO)₃", "eV": {"r²SCAN+rVV10": 4.2, "HSE06-D3(BJ)": 3.96, "rev-vdW-DF2": 3.14, "ωB97M-V": 4.43}}, {"quantity": "energy of the whole removal from this site", "definition": "[the starting surface] + 3 HCOOH → [the surface without its In atom and with 3 H in its place] + In(HCOO)₃", "eV": {"r²SCAN+rVV10": -0.96, "HSE06-D3(BJ)": -0.72, "rev-vdW-DF2": -0.78, "RPBE": -0.71, "ωB97M-V": -0.82}, "agreement": "The 4 methods with dispersion agree on the sign, and span 0.24 eV, or 25% of r²SCAN+rVV10's value. RPBE, without dispersion, has the same sign as r²SCAN+rVV10."}, {"quantity": "energy of the whole removal from the bulk crystal", "definition": "[one In atom's share of the bulk crystal] + 3 HCOOH → In(HCOO)₃ + 1.5 H₂O", "eV": {"r²SCAN+rVV10": 0.28, "HSE06-D3(BJ)": 0.42, "rev-vdW-DF2": 0.14, "RPBE": -0.4, "ωB97M-V": 0.36}, "agreement": "The 4 methods with dispersion agree on the sign, and span 0.28 eV, or 100% of r²SCAN+rVV10's value. RPBE, without dispersion, has the opposite sign to r²SCAN+rVV10."}], "notes": ["In the search for the surface with 2 HCOO on its In atom and 2 H on its O atoms, the learned potential met a form 0.75 eV below the given one, in which a ligand was no longer bonded to the reacting atom, and which DFT didn't calculate. That form was passed over, so the state may be metastable.", "With 2 HCOO, 1 of the surface's own O has changed site. That state's energy includes this, on which the methods can differ much.", "In the search for the surface with 3 HCOO on its In atom and 3 H on its O atoms, the learned potential met a form 1.12 eV below the given one, in which a ligand was no longer bonded to the reacting atom, and which DFT didn't calculate (DFT met a form 0.24 eV lower in which a ligand was no longer bonded to the reacting atom). That form was passed over, so the state may be metastable.", "With 3 HCOO, 2 of the surface's own O have changed site. That state's energy includes this, on which the methods can differ much."], "states": {"about": "All of these are r²SCAN+rVV10's, unless a key names another method. An atom's number is its place in the cell, and a bonded neighbour is any atom within about 1.3 times the sum of the covalent radii. A slab's gap and edges are those of the whole thin slab at its k-points, surface states and underside included, so they aren't the material's own. Where a molecule has no bound empty level, its LUMO is a state of its box. The dipole is the whole cell's, and is positive where its positive end is on top. Numbers differ from state to state. Positions are those of the reacting atom, its ligands and their bonded neighbours, or of the atoms around a vacancy, with the vacuum along +z.", "each": [{"state": "the starting surface", "formula": "In₄₈O₇₂", "bonded_neighbours_Å": {"In107": "O116 2.10, O78 2.13, O109 2.13, O110 2.15, O89 2.30"}, "bonds_that_tie_it_to_the_surface_Å": {"In107": [2.1, 2.13, 2.13, 2.15, 2.3]}, "bader_charges_e": {"In107": 1.91}, "gap_eV": {"r²SCAN+rVV10": 1.42, "HSE06-D3(BJ)": 2.39}, "band_edges_from_the_vacuum_eV": {"r²SCAN+rVV10": {"highest_filled": -6.51, "lowest_empty": -5.09}, "HSE06-D3(BJ)": {"highest_filled": -7.19, "lowest_empty": -4.8}}, "dipole_e_Å": 0.0, "positions_Å": "O78 5.51 3.12 10.99; O89 3.23 4.23 12.35; In107 5.17 3.21 13.09; O109 6.97 2.15 13.48; O110 5.53 5.29 13.48; O116 3.66 1.83 13.58"}, {"state": "the surface with 2 HCOO on its In atom and 2 H on its O atoms", "formula": "In₄₈C₂H₄O₇₆", "other_starts_relaxed_by_dft_lie_higher_by_eV": [0.04, 0.42, 0.56, 0.6, 0.66], "bonded_neighbours_Å": {"In107": "O110 2.10, O116 2.11, O78 2.17, O89 2.19, O125 2.26, O127 2.32", "H121": "O109 0.96", "H122": "O120 0.96"}, "bonds_that_tie_it_to_the_surface_Å": {"In107": [2.1, 2.11, 2.17, 2.19]}, "ligands'_bonds_to_metal_atoms_Å": ["HCOO: O123–In102 2.22, O125–In107 2.26", "HCOO: O127–In106 2.44, O127–In107 2.32, O129–In99 2.26"], "rise_from_its_starting_place_Å": 0.08, "bader_charges_e": {"In107": 1.98, "O123": -1.27, "O125": -1.25, "O127": -1.29, "O129": -1.21, "sum over the ligands": -1.45}, "gap_eV": {"r²SCAN+rVV10": 1.49, "HSE06-D3(BJ)": 2.48}, "dipole_e_Å": 0.4}, {"state": "the surface with 3 HCOO on its In atom and 3 H on its O atoms", "formula": "In₄₈C₃H₆O₇₈", "other_starts_relaxed_by_dft_lie_higher_by_eV": [0.18, 0.3, 0.3, 0.33], "bonded_neighbours_Å": {"In107": "O110 2.05, O78 2.10, O89 2.15, O134 2.23, O126 2.24, O130 2.36", "H121": "O116 0.96", "H122": "O119 0.96", "H123": "O109 0.96"}, "bonds_that_tie_it_to_the_surface_Å": {"In107": [2.05, 2.1, 2.15]}, "ligands'_bonds_to_metal_atoms_Å": ["HCOO: O124–In102 2.24, O126–In107 2.24", "HCOO: O128–In105 2.22, O130–In93 2.37, O130–In107 2.36", "HCOO: O132–In99 2.28, O134–In106 2.34, O134–In107 2.23"], "rise_from_its_starting_place_Å": 0.05, "bader_charges_e": {"In107": 1.98, "O124": -1.26, "O126": -1.26, "O128": -1.23, "O130": -1.3, "O132": -1.22, "O134": -1.29, "sum over the ligands": -2.16}, "gap_eV": {"r²SCAN+rVV10": 1.49, "HSE06-D3(BJ)": 2.48}, "band_edges_from_the_vacuum_eV": {"r²SCAN+rVV10": {"highest_filled": -5.78, "lowest_empty": -4.29}, "HSE06-D3(BJ)": {"highest_filled": -6.48, "lowest_empty": -4.01}}, "dipole_e_Å": 0.7, "positions_Å": "O78 5.55 3.10 11.14; O89 3.22 4.12 12.37; In93 3.35 -0.30 12.73; In99 7.34 -0.29 13.01; In102 3.55 6.36 12.97; In105 1.68 2.86 13.01; In106 9.15 3.06 13.02; In107 5.16 3.61 13.14; O109 9.20 -1.16 14.14; O110 5.52 5.62 13.27; O116 10.29 8.16 14.31; O119 -0.13 2.01 14.02; H121 10.29 8.10 15.27; H122 -0.11 2.02 14.98; H123 9.14 -1.24 15.10; O124 3.13 5.52 15.01; C125 3.85 4.77 15.70; O126 4.69 3.92 15.31; H127 3.71 4.83 16.79; O128 2.34 2.36 15.07; C129 3.43 1.76 14.98; O130 4.08 1.65 13.88; H131 3.84 1.28 15.87; O132 7.16 0.74 15.04; C133 6.96 1.96 15.00; O134 7.03 2.66 13.91; H135 6.70 2.50 15.92"}, {"state": "HCOOH", "formula": "CH₂O₂", "bonded_neighbours_Å": {"H1": "O2 0.97"}, "bader_charges_e": {"H1": 0.59, "O4": -1.21}}, {"state": "the surface without its In atom and with 3 H in its place", "formula": "In₄₇H₃O₇₂", "other_starts_relaxed_by_dft_lie_higher_by_eV": [0.07, 0.17], "bonded_neighbours_Å": {"H120": "O108 1.00", "H121": "O109 0.97", "H122": "O115 0.96", "O108": "H120 1.00, In106 2.19, In99 2.20", "O78": "In60 2.15, In55 2.18, In63 2.21", "O89": "In102 2.10, In105 2.11, In63 2.19", "O109": "H121 0.97, In104 2.14, In102 2.18", "O115": "H122 0.96, In93 2.16, In105 2.16"}, "gap_eV": {"r²SCAN+rVV10": 1.46, "HSE06-D3(BJ)": 2.44}, "dipole_e_Å": 0.03, "positions_Å": "O78 5.58 3.09 11.04; O89 3.15 4.25 12.43; O108 6.95 2.18 13.29; O109 5.50 5.57 13.58; O115 3.37 1.67 13.91; H120 6.40 2.57 12.55; H121 5.46 4.63 13.36; H122 4.22 2.13 13.91"}, {"state": "In(HCOO)₃", "formula": "InC₃H₃O₆", "bonded_neighbours_Å": {"In1": "O4 2.21, O2 2.21, O8 2.21, O12 2.21, O10 2.21, O6 2.21, C3 2.53, C11 2.53, C7 2.53"}, "bader_charges_e": {"In1": 1.95, "O2": -1.22, "O4": -1.22, "O6": -1.22, "O8": -1.22, "O10": -1.22, "O12": -1.22}, "homo_lumo_gap_eV": {"r²SCAN+rVV10": 5.96, "HSE06-D3(BJ)": 7.16}, "positions_Å": "In1 8.25 9.40 7.89; O2 9.81 9.83 9.40; C3 10.66 9.26 8.66; O4 10.34 8.76 7.55; H5 11.70 9.20 8.99; O6 7.29 7.62 8.77; C7 6.89 7.29 7.61; O8 7.15 7.99 6.60; H9 6.30 6.37 7.49; O10 6.76 10.96 8.36; C11 7.21 11.65 7.40; O12 8.16 11.25 6.68; H13 6.75 12.63 7.19"}, {"state": "H₂O", "formula": "H₂O", "bonded_neighbours_Å": {"H1": "O2 0.96"}, "bader_charges_e": {"H1": 0.57, "O2": -1.14}}]}, "run_times": ["r²SCAN+rVV10 relaxation in our DFT code, with the learned potential PET-MAD choosing the steps, 19 runs (120 to 135 atoms): 43 to 467 s each on 16 vCPUs (AMD EPYC, AMD EPYC 9755, Intel Xeon).", "r²SCAN+rVV10 single point in our DFT code, with a search for lower electronic states, 19 runs (120 to 135 atoms): 70 to 230 s each on 16 vCPUs (AMD EPYC, AMD EPYC 9755, Intel Xeon).", "search for low forms with the learned potential PET-MAD and D3(BJ), 8 runs (122 to 135 atoms): 1,105 to 4,024 s each on 16 vCPUs (AMD EPYC, Intel Xeon).", "search for low forms with the learned potential PET-MAD and D3(BJ), 2 runs (120 to 122 atoms): 1,525 to 2,192 s each on 32 vCPUs (AMD EPYC).", "rev-vdW-DF2 single point in our DFT code, with a search for lower electronic states, 5 runs (120 to 135 atoms): 56 to 160 s each on 16 vCPUs (AMD EPYC, AMD EPYC 9755).", "RPBE single point in our DFT code, with a search for lower electronic states, 5 runs (120 to 135 atoms): 35 to 106 s each on 16 vCPUs (AMD EPYC, AMD EPYC 9755).", "HSE06-D3(BJ) single point in our DFT code, with a search for lower electronic states, 4 runs (120 to 135 atoms): 15 to 35 s each on one H100.", "ωB97M-V single point in our DFT code, with a search for lower electronic states, 2 runs (120 to 122 atoms): 31 to 50 s each on one H200.", "ωB97M-V single point in our DFT code, with a search for lower electronic states, 3 runs (122 to 135 atoms): 39 to 42 s each on one H100.", "search for a molecule's low forms with the learned potential OrbMol-v2, 3 runs (3 to 13 atoms): 8 to 29 s each on 8 vCPUs (AMD EPYC).", "r²SCAN+rVV10 relaxation of a molecule in our DFT code, with the learned potential OrbMol-v2 choosing the steps, 3 runs (3 to 13 atoms): 14 to 45 s each on 16 vCPUs (AMD EPYC).", "r²SCAN+rVV10 single point of a molecule in our DFT code, with a search for lower electronic states, 2 runs (3 to 5 atoms): 32 to 40 s each on 8 vCPUs (AMD EPYC).", "rev-vdW-DF2 single point of a molecule in our DFT code, with a search for lower electronic states, 2 runs (3 to 5 atoms): 18 to 21 s each on 8 vCPUs (AMD EPYC).", "RPBE single point of a molecule in our DFT code, with a search for lower electronic states, 2 runs (3 to 5 atoms): 11 to 13 s each on 8 vCPUs (AMD EPYC).", "HSE06-D3(BJ) single point of a molecule in our DFT code, with a search for lower electronic states, 2 runs (3 to 5 atoms): 20 to 28 s each on 8 vCPUs (AMD EPYC).", "ωB97M-V single point of a molecule in our DFT code, with a search for lower electronic states, 2 runs (3 to 5 atoms): 66 to 72 s each on 8 vCPUs (AMD EPYC).", "HSE06-D3(BJ) single point in our DFT code, with a search for lower electronic states (122 atoms): 17 s on one H200.", "r²SCAN+rVV10 single point of a molecule in our DFT code, with a search for lower electronic states (13 atoms): 55 s on 16 vCPUs (AMD EPYC).", "rev-vdW-DF2 single point of a molecule in our DFT code, with a search for lower electronic states (13 atoms): 36 s on 16 vCPUs (AMD EPYC).", "RPBE single point of a molecule in our DFT code, with a search for lower electronic states (13 atoms): 19 s on 16 vCPUs (AMD EPYC).", "HSE06-D3(BJ) single point of a molecule in our DFT code, with a search for lower electronic states (13 atoms): 17 s on one H200.", "ωB97M-V single point of a molecule in our DFT code, with a search for lower electronic states (13 atoms): 22 s on one H100.", "r²SCAN+rVV10 single point of the bulk crystal in our DFT code, with a search for lower electronic states (40 atoms): 20 s on 16 vCPUs (AMD EPYC).", "rev-vdW-DF2 single point of the bulk crystal in our DFT code, with a search for lower electronic states (40 atoms): 20 s on 16 vCPUs (Intel Xeon).", "RPBE single point of the bulk crystal in our DFT code, with a search for lower electronic states (40 atoms): 14 s on 16 vCPUs (Intel Xeon).", "HSE06-D3(BJ) single point of the bulk crystal in our DFT code, with a search for lower electronic states (40 atoms): 23 s on one H100.", "ωB97M-V single point of the bulk crystal in our DFT code, with a search for lower electronic states (40 atoms): 45 s on one H200."]}